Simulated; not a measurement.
{"formula": "K2PbAs2O7", "space_group": "R32", "property": "refractive index and optical absorption", "method": {"name": "r²SCAN by independent particles, moved to HSE06's gap, without excitons, local fields, phonons or spin–orbit coupling", "program": "dft", "known_error": "In our tests on 54 crystals with direct gaps over 1.2 eV, it missed the refractive index measured below the gap by 3% on average, while Abbe numbers were about a quarter too high, and absorption near the edge was often only half the measured."}, "notes": ["If p, d or f levels of Pb form a band edge, spin–orbit coupling mixes them, which can shrink the spread between polarisations.", "The onsets share the error of HSE06's gap. In our tests on 56 compounds of Tl, Pb or Bi, HSE06 without spin–orbit coupling missed the measured gap by 0.5 eV on average, and was usually too wide.", "Coordinates of k are in the reciprocal axes of the conventional cell.", "The remaining notes are on the crystal's structure and ground state.", "The gap in r²SCAN is typically 20 to 30% too narrow, by our tests.", "With spin–orbit coupling a gap in r²SCAN is usually too narrow, so it needn't be nearer the real one than the gap without."], "caution": "Some of these results are doubtful; see the notes after them.", "values": {"refractive_index_at_long_wavelengths": 1.73, "electronic_permittivity": 3.01, "refractive_index_at_589_nm": 1.77, "refractive_index_at_589_nm_by_polarisation": {"across c": 1.77, "along c": 1.75}, "birefringence_at_long_wavelengths": 0.021, "birefringence_at_589_nm": 0.019, "abbe_number": 31, "onset_of_direct_absorption_at_1_per_μm_eV": 4.55, "onset_above_band_gap_eV": 0.03, "onset_of_direct_absorption_at_10_per_μm_eV": 5.11, "direct_absorption_at_589_nm_per_μm": 0, "efficiency_of_an_ideal_solar_cell_0.5_μm_thick_by_direct_absorption_percent": 0.0}, "structure": {"cell": {"a": 5.75, "c": 22.541}, "sites": [["K", "6c", 0, 0, 0.1927], ["Pb", "3a", 0, 0, 0], ["As", "6c", 0, 0, 0.4217], ["O", "3b", 0, 0, 0.5], ["O", "18f", 0.0301, 0.4048, 0.2596]], "relaxed_in": "r²SCAN", "starting_structure": "a calculated one from the Alexandria database"}, "ground_state": {"method": "r²SCAN", "program": "dft", "energy_above_hull_meV_per_atom": 85, "magnetic_order": "none"}, "notes_on_the_results": {"notes": ["Every transition is moved up by 0.87 eV, which makes the least direct gap 4.52 eV, as in HSE06. That is also its band gap.", "The transition across r²SCAN's least direct gap, at the zone-boundary point k = (0, 0, 1.5), is allowed: its Kane energy 2|p|²/m is 2.16 eV, as a mean over polarisations (0.00 across c and 6.5 along c).", "Some polarisation reaches 1 per μm at 4.52 eV, and at 5.06 eV all of them do, a spread of 0.54 eV. By axis, it is first reached at 5.06 eV across c and 4.52 eV along c.", "Up to 12 eV, the mean ε₂, smoothed by 0.1 eV, has 5 peaks, of which the lowest in energy and the most prominent are 2.2 at 5.3 eV, 3.9 at 6.9 eV, 2.7 at 8.5 eV and 2.4 at 10.3 eV.", "Spin–orbit coupling, which is left out, narrows the least direct gap by 0.17 eV, and may move the onsets by as much."]}, "run_times": {"this_property": ["HSE06 single point with band energies (12 atoms, 25 k-points, bands at 5 k-points): 22 s on 16 vCPUs (Intel Xeon).", "r²SCAN single point with independent-particle optics (12 atoms, 108 k-points, 96 bands, k·p interpolation between the k-points): 60 s on 4 vCPUs (Intel Xeon).", "r²SCAN single point with independent-particle optics (12 atoms, 108 k-points, 1 k-point for the optics, 24 empty bands): 29 s on 4 vCPUs (Intel Xeon).", "Together these used 12 vCPU-minutes."]}}